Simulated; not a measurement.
{"formula": "Mn3Sn2", "space_group": "Pnma", "property": "orbital make-up of the electronic states", "method": {"name": "r²SCAN, with Löwdin's projections of the states", "program": "our DFT code", "known_error": "In our tests on 61 crystals, our DFT code and VASP agreed within 0.05 eV on a centre and 1 point on a share nine times in ten, but another choice of orbitals often changes a share by 10 to 60% of itself, and typically moves a centre by 0.1 eV, or by 0.3 for an early metal's d and 0.7 for a metal's p."}, "notes": ["Our DFT code projects the states on free atoms' orbitals, made orthogonal by Löwdin's method, and our own script averages over energy, so counts and shares are approximate.", "A shell's centre is the mean energy of the middle 80% of its filled states, over all its element's atoms, and its marks are the means around their 10% and 90% points. Its count includes its share of the bonds, so a formally empty shell has one too.", "Energies are from the Fermi level, and states are counted down to −12 eV, or −17 for Sn 5s and Sn 5p. A shell may have gaps between its marks, so its centre is a mean and needn't be a level. Weight in a distant band can pull a mark far out, and the centre too.", "Densities of states are of both spins, and are converged to about 5%, except beside narrow peaks and in dips. Those at the Fermi level are averaged over about 0.1 eV, so beside a steep edge they take in its tail.", "The rest of the states lies in shells that aren't named, such as most elements' outer s, or in no orbital, as between the atoms. Most metals' empty p shells aren't projected on, so their neighbours' counts and shares take in part of that weight.", "These states are calculated without spin–orbit coupling, which would split Sn 5p.", "The remaining notes are on the crystal's structure and ground state.", "r²SCAN can give a metal moments that are too large, or that the real one lacks, and can choose the wrong order.", "r²SCAN's large moments on Mn made several metals' volumes over 5% too large in our tests."], "caution": "The crystal's structure or ground state is in some doubt; see the notes after the results.", "values": {"filled_shells": {"Mn 3d": {"electrons_per_atom": 5.7, "centre_eV": -2.86, "lower_mark_eV": -4.4, "upper_mark_eV": -1.0}, "Sn 5s": {"electrons_per_atom": 1.5, "centre_eV": -7.92, "lower_mark_eV": -9.7, "upper_mark_eV": -3.4}, "Sn 5p": {"electrons_per_atom": 3.2, "centre_eV": -3.24, "lower_mark_eV": -6.2, "upper_mark_eV": -1.0}}, "states_at_the_fermi_level_per_eV_per_atom": 0.58, "mean_states_per_eV_per_atom_in_ranges_from_the_fermi_level": {"−1.5 to 0 eV": 0.54, "−0.3 to 0 eV": 0.61, "0 to 0.3 eV": 0.59, "0 to 1.5 eV": 0.66}, "shares_at_the_fermi_level_percent": {"Mn 3d": 71, "Sn 5p": 16, "Sn 5s": 3, "the rest": 10}, "states_at_the_fermi_level_per_eV_per_atom_of_its_element": {"Mn 3d": 0.69, "Sn 5s": 0.044, "Sn 5p": 0.24}}, "structure": {"cell": {"a": 7.611, "b": 5.597, "c": 8.667}, "sites": [["Mn", "4c", 0.0892, 0.25, 0.1208], ["Mn", "8d", 0.2339, 0.5074, 0.8692], ["Sn", "4c", 0.4021, 0.25, 0.6409], ["Sn", "4c", 0.4387, 0.25, 0.0954]], "relaxed_in": "r²SCAN", "starting_structure": "a calculated one from the Materials Project"}, "ground_state": {"method": "r²SCAN", "program": "our DFT code", "energy_above_hull_meV_per_atom": 0, "magnetic_order": "ferromagnetic", "kind_of_order_is_decided_in_this_method": false}, "notes_on_the_results": {"notes": ["Within 1.5 eV of the Fermi level the density of states, per eV and atom and averaged over about 0.1 eV, is highest (0.82) at +0.70 eV. Within 1.5 eV of the Fermi level it is lowest (0.48) at −0.75 eV.", "The remaining notes are on the crystal's structure and ground state.", "Learned potentials relaxed some other structures of this formula and put them higher, and DFT didn't calculate them, so one may still be lower.", "The magnetic order is undecided, since the lowest states are too close to rank with confidence."]}, "run_times": {"this_property": ["Our DFT code, r²SCAN single point with density of states (20 atoms, 140 k-points, 864-point k-mesh for the density of states, spin-polarised): 3.6 min on 16 vCPUs (Intel Xeon)."]}}